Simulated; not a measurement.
{"formula": "DyHoCF2", "space_group": "P3m1", "property": "refractive index and optical absorption", "method": {"name": "r²SCAN by independent particles, moved to HSE06's gap, without excitons, local fields, phonons or spin–orbit coupling", "program": "our DFT code", "known_error": "We have no test with 4f electrons held in the core, and in our tests on 54 other crystals with direct gaps over 1.2 eV, it missed the refractive index measured below the gap by 3% on average."}, "notes": ["The 4f electrons of Dy and Ho are held in the core, so every transition from or to them is missing, and the real crystal can absorb light below these onsets.", "The onsets share the error of HSE06's gap. In our tests on six semiconductors with 4f electrons in the core, HSE06's gap was narrower than the measured one, mostly an edge of absorption, by 0.35 eV on average and by up to 0.6.", "The remaining notes are on the crystal's structure and ground state.", "Dy and Ho are calculated as trivalent, with their 4f electrons held in the core, so those moments and levels are left out. Their PAW files are pslibrary's, regenerated with an added f projector that was set by agreement with VASP.", "The gap in r²SCAN is typically 20 to 30% too narrow, by our tests."], "caution": "Some of these results are doubtful; see the notes after them.", "structure": {"cell": {"a": 3.645, "c": 6.269}, "sites": [["Dy", "1a", 0, 0, 0], ["Ho", "1b", "1/3", "2/3", 0.4295], ["C", "1c", "2/3", "1/3", 0.2151], ["F", "1a", 0, 0, 0.5995], ["F", "1b", "1/3", "2/3", 0.8241]], "relaxed_in": "r²SCAN", "starting_structure": "a calculated one from the Open Quantum Materials Database"}, "values": {"refractive_index_at_long_wavelengths": 2.48, "electronic_permittivity": 6.17, "refractive_index_at_589_nm": 3.22, "refractive_index_at_589_nm_by_polarisation": {"across c": 3.52, "along c": 2.52}, "birefringence_at_long_wavelengths": 0.255, "birefringence_at_589_nm": 0.995, "abbe_number": null, "onset_of_direct_absorption_at_1_per_μm_eV": 2.09, "onset_above_band_gap_eV": 0.19, "onset_of_direct_absorption_at_10_per_μm_eV": 2.23, "direct_absorption_at_589_nm_per_μm": 4.1, "efficiency_of_an_ideal_solar_cell_0.5_μm_thick_by_direct_absorption_percent": 18.6}, "ground_state": {"method": "r²SCAN", "program": "our DFT code", "energy_above_hull_meV_per_atom": 0, "magnetic_order_without_4f_moments": "none"}, "notes_on_the_results": {"notes": ["Every transition is moved up by 0.54 eV, which makes the least direct gap 2.09 eV, as in HSE06. The band gap in HSE06 is 1.90 eV, and without phonons nothing is absorbed between the two.", "The transition across r²SCAN's least direct gap, at M, is allowed: its Kane energy 2|p|²/m is 1.24 eV, as a mean over polarisations (1.9 across c and 0.00 along c).", "Some polarisation reaches 1 per μm at 2.09 eV, and at 2.34 eV all of them do, a spread of 0.25 eV. By axis, it is first reached at 2.09 eV across c and 2.34 eV along c.", "Up to 9 eV, the mean ε₂, smoothed by 0.1 eV, has peaks of 5.2 at 2.7 eV, 5.8 at 4.0 eV, 4.0 at 5.3 eV and 7.2 at 8.0 eV.", "Light of 589 nm lies above the direct gap, so the index there is the real part of a complex one, which we haven't tested and which can change fast with the wavelength. The mean index rises by 0.1377 from 656 to 486 nm, for an Abbe number of 16.1, which doesn't count, since the crystal absorbs at or near those wavelengths.", "Sunlight (AM1.5G) offers 16.9 mA/cm² above the band gap of 1.90 eV, of which a film 500 nm thick on a mirror, with no reflection at its front, absorbs 12.7 by direct transitions. With only the radiative loss of a perfect absorber with that gap, a film's efficiency would be 18.6%."]}, "run_times": {"this_property": ["Our DFT code, HSE06 single point with band energies (5 atoms, 243 k-points, bands at 3 k-points): 82 s on 16 vCPUs (Intel Xeon).", "Our DFT code, r²SCAN single point with independent-particle optics (5 atoms, 288 k-points, 47 bands, k·p interpolation between the k-points): 29 s on 4 vCPUs (Intel Xeon).", "Our DFT code, r²SCAN single point with independent-particle optics (5 atoms, 288 k-points, 1 k-point for the optics, 18 empty bands): 13 s on 4 vCPUs (Intel Xeon).", "Together these used 25 vCPU-minutes."]}}